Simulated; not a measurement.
{"formula": "Nb4O5", "space_group": "P4_2/nmc", "property": "infrared spectrum", "method": {"name": "r²SCAN, from the harmonic vibrations at Γ and the Born charges, with those charges from Berry phases, and with the electronic permittivity in PBEsol+U (U = 3.5 eV on Nb)", "program": "dft", "known_error": "In our tests of r²SCAN on 200 measured infrared and Raman lines of 41 crystals, half of the frequencies were within 1.6% and nine in ten within 7%, soft ones worst, but no intensity was compared with a measurement; none of those tests was on a magnet."}, "notes": ["By symmetry, the optical modes are 3A1g + 5B1g + 2B2g + 7Eg, seen in Raman spectra alone; 4A2u + 6Eu, seen in infrared spectra alone; and 2A1u + 3A2g + 3B1u + 3B2u, seen in neither.", "The magnetic order has less symmetry than the atoms, and the modes are averaged over its domains, so any splitting that it causes is left out.", "The lines are at their harmonic, transverse frequencies. Stability away from Γ wasn't calculated. Intensities are areas, averaged over directions and for a mole of the formula as it's written. A relative one has the largest as 100, and is null where symmetry forbids the line. Brackets give the direction of the field that is absorbed. Only the main shares of the kinetic energy are given. A line with no motion named may still stretch bonds.", "The remaining notes are on the crystal's structure and ground state.", "r²SCAN can choose the wrong magnetic order, or give one to a crystal that really has none."], "caution": "Some of these results are doubtful; see the notes after them.", "structure": {"origin_choice": 2, "cell": {"a": 6.657, "c": 4.818}, "sites": [["Nb", "8g", 0.25, 0.046, 0.0456], ["O", "2a", 0.75, 0.25, 0.75], ["O", "8f", 0.5365, 0.4635, 0.25]], "relaxed_in": "r²SCAN", "starting_structure": "a measured one from the Crystallography Open Database"}, "values": {"infrared_active_lines": 10, "strongest_line_cm-1": 575, "its_intensity_km_per_mol": 5516, "total_intensity_km_per_mol": 11014, "highest_polar_longitudinal_frequency_cm-1": 697, "lines": [{"frequency_cm-1": 133, "symmetry": "A1u", "relative_intensity": null, "raman_active": false, "kinetic_energy": "Nb 77%, O 23%"}, {"frequency_cm-1": 175, "symmetry": "B1g", "relative_intensity": null, "raman_active": true, "kinetic_energy": "Nb 94%"}, {"frequency_cm-1": 181, "symmetry": "Eg", "relative_intensity": null, "raman_active": true, "kinetic_energy": "Nb 98%"}, {"frequency_cm-1": 197, "symmetry": "A1g", "relative_intensity": null, "raman_active": true, "kinetic_energy": "Nb 99%"}, {"frequency_cm-1": 204, "symmetry": "Eu (⊥ c)", "relative_intensity": 2, "raman_active": false, "kinetic_energy": "Nb 92%"}, {"frequency_cm-1": 208, "symmetry": "Eg", "relative_intensity": null, "raman_active": true, "kinetic_energy": "Nb 98%"}, {"frequency_cm-1": 220, "symmetry": "B1u", "relative_intensity": null, "raman_active": false, "kinetic_energy": "Nb 91%"}, {"frequency_cm-1": 221, "symmetry": "Eu (⊥ c)", "relative_intensity": 0, "raman_active": false, "kinetic_energy": "Nb 95%"}, {"frequency_cm-1": 224, "symmetry": "B1g", "relative_intensity": null, "raman_active": true, "kinetic_energy": "Nb 89%"}, {"frequency_cm-1": 241, "symmetry": "A2g", "relative_intensity": null, "raman_active": false, "kinetic_energy": "Nb 97%"}, {"frequency_cm-1": 248, "symmetry": "A2u (∥ c)", "relative_intensity": 1, "raman_active": false, "kinetic_energy": "Nb 95%"}, {"frequency_cm-1": 271, "symmetry": "Eg", "relative_intensity": null, "raman_active": true, "kinetic_energy": "Nb 91%"}, {"frequency_cm-1": 282, "symmetry": "B2u", "relative_intensity": null, "raman_active": false, "kinetic_energy": "Nb 97%"}, {"frequency_cm-1": 290, "symmetry": "B2u", "relative_intensity": null, "raman_active": false, "kinetic_energy": "Nb 95%"}, {"frequency_cm-1": 300, "symmetry": "A2u (∥ c)", "relative_intensity": 8, "raman_active": false, "kinetic_energy": "O 97%"}, {"frequency_cm-1": 301, "symmetry": "B1g", "relative_intensity": null, "raman_active": true, "kinetic_energy": "O 89%"}, {"frequency_cm-1": 333, "symmetry": "A1g", "relative_intensity": null, "raman_active": true, "kinetic_energy": "Nb 99%"}, {"frequency_cm-1": 338, "symmetry": "B2g", "relative_intensity": null, "raman_active": true, "kinetic_energy": "Nb 65%, O 35%"}, {"frequency_cm-1": 349, "symmetry": "Eu (⊥ c)", "relative_intensity": 26, "raman_active": false, "kinetic_energy": "O 92%", "motion": "stretches Nb–O"}, {"frequency_cm-1": 355, "symmetry": "Eg", "relative_intensity": null, "raman_active": true, "kinetic_energy": "O 94%", "motion": "stretches Nb–O"}, {"frequency_cm-1": 415, "symmetry": "A2u (∥ c)", "relative_intensity": 31, "raman_active": false, "kinetic_energy": "O 86%", "motion": "stretches Nb–O"}, {"frequency_cm-1": 417, "symmetry": "B1u", "relative_intensity": null, "raman_active": false, "kinetic_energy": "O 98%", "motion": "stretches Nb–O"}, {"frequency_cm-1": 418, "symmetry": "B2g", "relative_intensity": null, "raman_active": true, "kinetic_energy": "O 65%, Nb 35%"}, {"frequency_cm-1": 427, "symmetry": "Eu (⊥ c)", "relative_intensity": 20, "raman_active": false, "kinetic_energy": "O 89%", "motion": "stretches Nb–O"}, {"frequency_cm-1": 440, "symmetry": "A1u", "relative_intensity": null, "raman_active": false, "kinetic_energy": "O 77%, Nb 23%", "motion": "stretches Nb–O"}, {"frequency_cm-1": 448, "symmetry": "Eg", "relative_intensity": null, "raman_active": true, "kinetic_energy": "O 96%", "motion": "stretches Nb–O"}, {"frequency_cm-1": 448, "symmetry": "A1g", "relative_intensity": null, "raman_active": true, "kinetic_energy": "O 98%"}, {"frequency_cm-1": 451, "symmetry": "B1g", "relative_intensity": null, "raman_active": true, "kinetic_energy": "O 95%", "motion": "stretches Nb–O"}, {"frequency_cm-1": 458, "symmetry": "B2u", "relative_intensity": null, "raman_active": false, "kinetic_energy": "O 92%"}, {"frequency_cm-1": 465, "symmetry": "Eu (⊥ c)", "relative_intensity": 3, "raman_active": false, "kinetic_energy": "O 97%", "motion": "stretches Nb–O"}, {"frequency_cm-1": 485, "symmetry": "Eg", "relative_intensity": null, "raman_active": true, "kinetic_energy": "O 98%", "motion": "stretches Nb–O"}, {"frequency_cm-1": 496, "symmetry": "A2g", "relative_intensity": null, "raman_active": false, "kinetic_energy": "O 98%", "motion": "stretches Nb–O"}, {"frequency_cm-1": 519, "symmetry": "B1u", "relative_intensity": null, "raman_active": false, "kinetic_energy": "O 94%", "motion": "stretches Nb–O"}, {"frequency_cm-1": 575, "symmetry": "Eu (⊥ c)", "relative_intensity": 100, "raman_active": false, "kinetic_energy": "O 91%", "motion": "stretches Nb–O"}, {"frequency_cm-1": 647, "symmetry": "A2g", "relative_intensity": null, "raman_active": false, "kinetic_energy": "O 99%", "motion": "stretches Nb–O"}, {"frequency_cm-1": 657, "symmetry": "Eg", "relative_intensity": null, "raman_active": true, "kinetic_energy": "O 98%", "motion": "stretches Nb–O"}, {"frequency_cm-1": 672, "symmetry": "B1g", "relative_intensity": null, "raman_active": true, "kinetic_energy": "O 99%", "motion": "stretches Nb–O"}, {"frequency_cm-1": 691, "symmetry": "A2u (∥ c)", "relative_intensity": 8, "raman_active": false, "kinetic_energy": "O 94%", "motion": "stretches Nb–O"}]}, "ground_state": {"method": "r²SCAN", "program": "dft", "energy_above_hull_meV_per_atom": 14, "magnetic_order": "antiferromagnetic"}, "notes_on_the_results": {"notes": ["HSE06 gave no electronic permittivity. The response to a field didn't converge with the k-points of our usual mesh, and no finer one was run. So PBEsol stood in for HSE06, with a U of 3.5 eV on Nb. In our tests PBEsol+U's value was 8 to 34% above HSE06's in seven magnets, and 81% in one with a narrow gap, so it doesn't compare well with another crystal's in HSE06.", "The Born charges, as means over directions and each element's atoms, are 3.46 for Nb and −2.77 for O.", "The remaining notes are on the crystal's structure and ground state.", "In r²SCAN, a gap as narrow as this crystal's is often half the real one, or less."]}, "run_times": {"this_property": ["r²SCAN finite-difference Γ-point phonons with their ground state (36 atoms, 90 k-points, spin-polarised): 33 min on 16 vCPUs (AMD EPYC).", "r²SCAN single point with Berry-phase polarisation, 15 runs (36 atoms, 128 k-points, spin-polarised): 3.1 to 7.8 min each on 16 vCPUs (AMD EPYC), summing to 88 min.", "HSE06 single point (36 atoms, 24 k-points, spin-polarised): 12 min on 16 vCPUs (AMD EPYC).", "HSE06 DFPT permittivity and Born charges with their ground state (36 atoms, 24 k-points, spin-polarised): 55 min on 32 vCPUs (AMD EPYC).", "PBEsol+U single point (36 atoms, 24 k-points, spin-polarised): 18 s on 4 vCPUs (AMD EPYC).", "PBEsol+U single point (36 atoms, 90 k-points, spin-polarised): 30 s on 16 vCPUs (AMD EPYC).", "PBEsol+U single point with band energies, 3 runs (36 atoms, 90 k-points, spin-polarised): from 23 s (bands at 10 k-points) to 53 s (bands at 62 k-points) on 16 vCPUs (AMD EPYC), summing to 1.9 min.", "PBEsol+U DFPT permittivity and Born charges with their ground state (36 atoms, 60 k-points, 432-point k-mesh for the field's response in a reduced basis, spin-polarised): 23 min on 32 vCPUs (Intel Xeon).", "Together these used 78 vCPU-hours."]}}